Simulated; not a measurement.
{"formula": "MnPdPt4As", "space_group": "P4/mmm", "property": "magnetocrystalline anisotropy and orbital moments", "method": {"name": "r²SCAN with spin–orbit coupling, in the projected form, by second variation, summed by tetrahedra", "program": "dft", "known_error": "On 20 ferromagnetic metals in our tests, given their measured structures and orders, it had the measured easy direction for 16 and the anisotropy constant within a factor of two for 10, but another order can reverse its sign. r²SCAN has no unique form for spins that can tilt. On 60 random magnets with small cells, in the DFT code but with smearing, older PAW data and coarser k-meshes, the spin–orbit part in its multicollinear form, which we trust less, differed from the projected form's by a median of 21%, and had the other sign for 6. In the projected form, second variation came within 10% of self-consistent runs for 56 of the 58 of those that had both."}, "notes": ["The anisotropy field is 2K/M, the magnetic hardness is √(K/μ₀M²), and the bound on the energy product is for a coercivity as large as that field.", "With so heavy an element, second variation can be a third off a self-consistent result.", "The anisotropy is for 0 K, and includes the dipolar energy. We haven't tested the orbital moments against measurements.", "The remaining notes are on the crystal's structure and ground state.", "r²SCAN can give a metal moments that are too large, or that the real one lacks, and can choose the wrong order."], "structure": {"cell": {"a": 3.948, "c": 7.069}, "sites": [["Mn", "1a", 0, 0, 0], ["Pd", "1c", 0.5, 0.5, 0], ["Pt", "4i", 0, 0.5, 0.2777], ["As", "1d", 0.5, 0.5, 0.5]], "relaxed_in": "r²SCAN", "starting_structure": "a calculated one from the Open Quantum Materials Database"}, "values": {"anisotropy_constant_MJ_per_m3": 0.18, "anisotropy_energy_meV_per_magnetic_atom": 0.12, "easy_axis": "c", "direction_is_clear_of_the_k_point_error": true, "anisotropy_field_T": 0.89, "magnetic_hardness_parameter": 0.95, "bound_on_the_energy_product_kJ_per_m3": 49, "spin_magnetisation_T": 0.5, "orbital_moments_μB": {"spins along c": {"Mn": 0.023, "Pd": 0.002, "Pt": 0.002, "As": 0.0}, "spins along a": {"Mn": 0.028, "Pd": 0.005, "Pt": 0.001, "As": -0.004}}}, "ground_state": {"method": "r²SCAN", "program": "dft", "energy_above_hull_meV_per_atom": 17, "magnetic_order": "ferromagnetic"}, "notes_on_the_results": {"notes": ["Spin–orbit coupling is added to the collinear state by second variation. In r²SCAN the spin moments within atomic spheres are Mn 4.21, Pd 0.15, Pt 0.09 μB.", "The easy axis is c. Spins at right angles to it, along a, cost 0.121 meV per magnetic atom more, so K = 0.175 MJ/m³, to within about 0.053 from the k-points and how they are summed.", "In meV per magnetic atom, the energy along a less that along c is made of +0.220 from spin–orbit coupling in second variation with smearing, −0.044 from removing the smearing and −0.055 from the dipolar fields between the atoms (without a sample's shape). Half the change in each element's spin–orbit energy is Mn −0.122, Pd −0.120, Pt +0.503, As +0.011. That splits what two elements cause together equally between them, and would add up to the first part if second order were exact.", "Orbital moments are means over a site's atoms, projected on orthogonalised (Löwdin) atomic orbitals, in second variation, and positive where parallel to the atom's spin.", "The dipolar part is summed over the spin density of the run without spin–orbit coupling. It leaves out each atom's field on itself, taking an atom to be all the points that lie nearest to it.", "In its projected form, r²SCAN sees the spin density only along the direction that is being tested, so a tilt of the spins away from that direction has no exchange field.", "The finest k-mesh has 11,664 points. The directions' energies are summed on it by tetrahedra, which have no smearing but converge more slowly with the k-mesh. The density, the spin and orbital moments and the elements' shares have a Gaussian smearing of 0.1 eV. The PAW data and the cutoff, of 627 eV, are the defaults of the DFT code."]}, "run_times": {"this_property": ["r²SCAN single point (7 atoms, 432 k-points, spin-polarised): 21 s on 4 vCPUs (Intel Xeon).", "NumPy and SciPy, dipolar sum over the spin density: 3 s on 4 vCPUs (Intel Xeon).", "r²SCAN single point with force-theorem magnetic anisotropy, continued from the converged state, 2 runs (7 atoms, 432 k-points, spin-polarised): 2.5 min (3,456-point k-mesh for the non-self-consistent bands) and 5.9 min (11,664-point k-mesh for the non-self-consistent bands) on 4 vCPUs (Intel Xeon).", "Together these used 35 vCPU-minutes."]}}